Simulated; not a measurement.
{"formula": "BaCa2Zn2Ge2", "space_group": "R-3m", "property": "electric field gradients and quadrupole couplings", "method": {"name": "r²SCAN", "program": "dft", "known_error": "In our tests on 74 crystals, 83 quadrupole couplings of various elements lay typically 10% from the measured ones, and within 25% four times in five, though small ones can be far off."}, "notes": ["The gradients are for atoms at rest. Vzz is the tensor's principal value of largest size. A coupling is the size of eQVzz/h, for the isotope's tabulated quadrupole moment Q (Stone, IAEA, INDC(NDS)-0833, 2021)."], "caution": "Some of these results are doubtful; see the notes after them.", "structure": {"cell": {"a": 4.537, "c": 29.48}, "sites": [["Ba", "3a", 0, 0, 0], ["Ca", "6c", 0, 0, 0.1346], ["Zn", "6c", 0, 0, 0.4214], ["Ge", "6c", 0, 0, 0.2513]], "relaxed_in": "r²SCAN", "starting_structure": "a calculated one from the Alexandria database"}, "values": {"sites": {"Ba": {"Vzz_1e21_V_per_m2": -3.74, "asymmetry": 0.0, "isotope": "137Ba", "quadrupole_coupling_size_MHz": 21.4, "highest_NQR_line_MHz": 10.7}, "Ca": {"Vzz_1e21_V_per_m2": 1.65, "asymmetry": 0.0, "isotope": "43Ca", "quadrupole_coupling_size_MHz": 1.62, "highest_NQR_line_MHz": 0.348}, "Zn": {"Vzz_1e21_V_per_m2": 3.73, "asymmetry": 0.0, "Vzz_axis": "along c", "isotope": "67Zn", "quadrupole_coupling_size_MHz": 11.0, "highest_NQR_line_MHz": 3.3}, "Ge": {"Vzz_1e21_V_per_m2": -5.74, "asymmetry": 0.0, "isotope": "73Ge", "quadrupole_coupling_size_MHz": 27.2, "highest_NQR_line_MHz": 4.53}}}, "ground_state": {"method": "r²SCAN", "program": "dft", "energy_above_hull_meV_per_atom": 122, "magnetic_order": "none"}, "notes_on_the_results": {"notes": ["At Ba, Ca and Ge, a coarser mesh of k-points may change the gradient by up to a quarter, or by 0.04 × 10²¹ V/m² where it is small."]}, "run_times": {"this_property": ["r²SCAN single point with electric field gradients, 2 runs (7 atoms): 12 s (2,700 k-points) and 14 s (1,323 k-points) on 16 vCPUs."]}}